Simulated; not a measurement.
{"formula": "CeSiO4", "space_group": "I4_1/amd", "property": "point defect", "of": {"defect": "interstitial Si"}, "method": {"name": "r²SCAN supercell at one k-point, searched from several starting structures in PBEsol, corrected for its size, and set against HSE06's band edges", "program": "VASP 6.6.1, with our DFT code for the band edges and the permittivity, and pydefect 0.10.1 for the correction"}, "notes": ["Charges from +4 to 0 were calculated, in a supercell of 72 atoms whose images lie 9.9 Å apart. There, at one mean-value k-point, away from Γ, VASP relaxed 18 defect structures with PBEsol, and then, with r²SCAN, the best at each charge that the defect held. A relaxation stops, often at its first step in the second functional, once it is predicted to gain under 4 meV more in the first or 8 meV in the second, and that gain is counted. One that runs out of steps may have up to 50 meV left. The size correction (after Kumagai and Oba) uses a static permittivity of 16 to 22 by axis.", "Only its likeliest places were calculated, so a lower one may have been missed. Only the nearest neighbours are listed, so longer bonds may be left out.", "The remaining notes are on the crystal's structure and ground state.", "The gap in r²SCAN is typically 20 to 30% too narrow, by our tests."], "caution": "Some of these results are doubtful; see the notes after them.", "values": {"stable_charges": null, "transition_levels": null, "formation_energy_with_fermi_level_at_valence_band_top_eV": null, "formation_energy_with_fermi_level_in_mid_gap_eV": null}, "structure": {"origin_choice": 2, "cell": {"a": 6.996, "c": 6.234}, "sites": [["Ce", "4a", 0, 0.75, 0.125], ["Si", "4b", 0, 0.25, 0.375], ["O", "16h", 0, 0.0712, 0.2066]], "relaxed_in": "r²SCAN", "starting_structure": "a measured one from the Crystallography Open Database"}, "ground_state": {"method": "r²SCAN", "program": "our DFT code", "energy_above_hull_meV_per_atom": 22, "magnetic_order": "none"}, "notes_on_the_results": {"notes": ["The band edges are HSE06's, by our DFT code, 3.2 eV apart. Aligned by the mean electrostatic potential, HSE06's valence-band top lies 0.69 eV below r²SCAN's, and its conduction-band bottom 0.70 eV above r²SCAN's, whose gap is 1.80 eV with the supercell's settings. Unless it is said below, a deep level stays put while those edges move, so its depth changes by that edge's shift.", "The defect's levels aren't settled, since at a charge of +2 and 0 a run didn't finish or didn't settle.", "The study goes on without counting those runs of the defect, so none of the numbers below is settled. That leaves no calculated state at a charge of 0, though one there may be stable. It may lie far lower, so any formation energy below may be far too high, and any charge beyond those that were calculated is a guess. As the Fermi level rises through the gap, the defect's charge goes from +4 to +3, then +2, then +1, then 0. (+4/+3) lies 2.06 eV above the valence-band top and 1.12 eV below the conduction-band bottom: its electron traps itself on a single Ce (one with 8 O neighbours). That comes from the closed shell's own orbital, counted from the band edge, which avoids the self-interaction that spreads such a carrier. This level moves with that edge, so HSE06's shift is no part of its depth. (+3/+2) isn't settled: at a charge of +2, a state that holds its electron may be missing. (+2/+1) isn't settled: at a charge of +2, a state that holds its electron may be missing. (+1/0) isn't settled: at a charge of +1, a further electron may well be held like the one before it, but this method can't show by how much. It isn't known whether the defect can turn negative.", "At a charge of +4, it has 4 O at 1.62 to 1.66 Å. At a charge of +3 the defect has the trapped electron. 98% of its orbital is on one Ce. The Ce's 8 bonds to O, of 2.20 to 2.77 Å, change by between −0.01 and +0.08 Å.", "Formation energy, not settled: −1.38 eV with the Fermi level in mid-gap (−7.74 eV at the valence-band top and 3.24 eV or less at the conduction-band bottom), under the conditions of growth that favour the defect most, with a chemical potential, counted from the element at 0 K, of −3.95 eV for Si, in equilibrium with solid CeO₂ from the Materials Project, solid SiO₂ from the Materials Project and solid Ce₂Si₂O₇. Under the conditions that favour it least, it costs 2.92 eV more. Where the energy is below zero, the defect would form until it had moved the Fermi level. These energies put the crystal 22 meV per atom above its competing phases of other formulas, which is within the functional's error, so it is taken as level with them, which narrows the chemical potentials' range or fixes them.", "At a charge of +3 the defect can capture a hole from the valence-band top, which frees 2.06 eV. Its luminescence isn't settled, since its levels aren't, so these numbers are only for information. The atoms then move, by 1.3 amu^½ Å in mass-weighted distance, and give 0.62 eV to phonons, so the emission peaks at 1.44 eV. Of that relaxation, 0.30 eV is the correction for the cell's size, mostly for the ions' polarisation beyond it. The motion and its forces are only those within the cell. By the forces that set off that motion, the phonons' mean energy is 78 meV, and so the Huang–Rhys factor is 7.9. That makes the band 0.52 eV wide at half its height in the cold, and 0.54 eV at 300 K. The two states' parabolas cross 0.84 eV up, which is the classical barrier to capture without light. Any error in HSE06's gap passes into these energies.", "At a charge of +2 and 0 at least one starting structure didn't settle, or rearranged the whole cell, and is left out. Much of the conduction-band bottom lies on Ce, whose 4f levels r²SCAN misplaces, so the defect's levels are less sure than usual."], "on_the_method": {"known_error": "This sort of defect wasn't checked systematically, but donors' levels deeper than 0.1 eV were 0.4 eV from measured ones on average, and anion vacancies' 0.6 eV; formation energies were 0.5 eV off for Schottky and Frenkel pairs, nearly all in halides, and a like calculation of neutral oxygen vacancies was 0.8 eV off."}}, "run_times": {"this_property": ["Our DFT code, r²SCAN single point (12 atoms, 4×4×4 k-mesh): 7 s on 4 vCPUs (Intel Xeon 6975P-C).", "Our DFT code, HSE06 single point with band energies (12 atoms, 4×4×4 k-mesh, bands at 3 k-points): 31 s on 16 vCPUs (Intel Xeon).", "Our DFT code, r²SCAN single point with band energies (12 atoms, 5×5×5 k-mesh, bands at 4 k-points): 8 s on 4 vCPUs (Intel Xeon).", "Our DFT code, r²SCAN DFPT Γ-point phonons, permittivity and Born charges with their ground state (12 atoms, 5×5×5 k-mesh, 6×6×6 k-mesh for the field's response in a reduced basis, 12×12×12 k-mesh for the sum of the electric susceptibility): 4.5 min on 16 vCPUs (Intel Xeon).", "pydefect, finite-size charge corrections, 21 runs: 1 to 3 s each on 4 vCPUs, summing to 48 s.", "Its runs, timed or not, include those on the perfect crystal, and any on an element, but not those behind its hull of competing phases."]}}